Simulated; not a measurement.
{"formula": "Cs2KScCl6", "space_group": "Fm-3m", "property": "electric field gradients and quadrupole couplings", "method": {"name": "r²SCAN+rVV10", "program": "dft", "known_error": "In our tests on 74 crystals, 83 quadrupole couplings of various elements lay typically 10% from the measured ones, and within 25% four times in five, though small ones can be far off."}, "notes": ["The gradients are for atoms at rest. Vzz is the tensor's principal value of largest size. A coupling is the size of eQVzz/h, for the isotope's tabulated quadrupole moment Q (Stone, IAEA, INDC(NDS)-0833, 2021).", "The remaining notes are on the crystal's structure and ground state.", "The gap of a halide in r²SCAN+rVV10 is typically 25 to 35% too narrow, by our tests."], "values": {"sites": {"Cs": {"Vzz_1e21_V_per_m2": 0.0}, "K": {"Vzz_1e21_V_per_m2": 0.0}, "Sc": {"Vzz_1e21_V_per_m2": 0.0}, "Cl": {"Vzz_1e21_V_per_m2": 4.22, "asymmetry": 0.0, "Vzz_axis": "along ⟨100⟩ (towards a neighbouring Sc)", "isotope": "35Cl", "quadrupole_coupling_size_MHz": 8.34, "highest_NQR_line_MHz": 4.17}}}, "structure": {"cell": {"a": 10.805}, "sites": [["Cs", "8c", 0.25, 0.25, 0.25], ["K", "4a", 0, 0, 0], ["Sc", "4b", 0.5, 0.5, 0.5], ["Cl", "24e", 0.2708, 0, 0]], "relaxed_in": "r²SCAN+rVV10", "starting_structure": "a calculated one from the Materials Project"}, "ground_state": {"method": "r²SCAN+rVV10", "program": "dft", "energy_above_hull_meV_per_atom": 0, "magnetic_order": "none"}, "notes_on_the_results": {"notes": ["Among the atoms of Cl, Vzz lies along 3 different directions.", "By Löwdin's projections, Cl's p orbital along the axis of Vzz holds 1.81 electrons, and the two across it 1.87 each on average. These counts move charge from anions to cations, so they compare only between sites with like neighbours, and to about 0.03 electron. In our tests an imbalance of under 0.2 electron followed the gradient poorly."]}, "run_times": {"this_property": ["r²SCAN+rVV10 single point with electric field gradients (10 atoms, 5×5×5 k-mesh): 10 s on 4 vCPUs (AMD EPYC).", "r²SCAN+rVV10 single point (10 atoms, 5×5×5 k-mesh): 13 s on 4 vCPUs (AMD EPYC).", "Together these used 92 vCPU-seconds."]}}